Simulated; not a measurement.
{"formula": "In2AlAs3", "space_group": "I-4m2", "property": "shifts of the vibrations at Γ with pressure", "method": {"name": "harmonic modes at Γ, from force constants by displacements in r²SCAN+rVV10, in cells with 2% less and more volume, with the shape and atoms relaxed", "program": "The DFT code, with our own scripts for the modes and their slopes", "known_error": "In our tests on 14 insulators without moments, half of 62 measured slopes, all under 10 cm⁻¹ per GPa, were met within 0.4, and nine in ten within 1.1."}, "notes": ["A Grüneisen parameter is −d ln ν/d ln V, and a slope is that times the frequency over the bulk modulus, both at zero pressure and 0 K.", "In our tests, two codes' Grüneisen parameters differed by up to 0.15 for lines above 170 cm⁻¹, and mostly by up to 0.4 for those from 90 to 150, and none under 90 was compared. For a line near 90 cm⁻¹ that pressure softens fast, they were −5.9 and −4.4.", "Polar modes are taken at their transverse frequencies."], "caution": "The crystal's structure or ground state is in some doubt; see the notes after the results.", "values": {"highest_mode_slope_cm-1_per_GPa": 5.1, "highest_mode_gruneisen_parameter": 0.95, "least_gruneisen_parameter_of_modes_from_50_cm-1": -1.6, "modes": [{"frequency_cm-1": 52, "symmetry": "E", "allowed_in": "Raman and infrared", "gruneisen_parameter": -1.6, "slope_cm-1_per_GPa": -1.3, "kinetic_energy_and_motion": "In 68%, As 32%"}, {"frequency_cm-1": 78, "symmetry": "E", "allowed_in": "Raman and infrared", "gruneisen_parameter": -0.9, "slope_cm-1_per_GPa": -1.1, "kinetic_energy_and_motion": "As 61%, Al 21%, In 19%"}, {"frequency_cm-1": 136, "symmetry": "A1", "allowed_in": "Raman", "gruneisen_parameter": 1.1, "slope_cm-1_per_GPa": 2.3, "kinetic_energy_and_motion": "In 66%, As 34%"}, {"frequency_cm-1": 166, "symmetry": "B2", "allowed_in": "Raman and infrared", "gruneisen_parameter": 1.3, "slope_cm-1_per_GPa": 3.3, "kinetic_energy_and_motion": "As 74%, In 17%"}, {"frequency_cm-1": 216, "symmetry": "E", "allowed_in": "Raman and infrared", "gruneisen_parameter": 1.39, "slope_cm-1_per_GPa": 4.6, "kinetic_energy_and_motion": "As 69%, In 31%; stretches In–As"}, {"frequency_cm-1": 219, "symmetry": "E", "allowed_in": "Raman and infrared", "gruneisen_parameter": 1.37, "slope_cm-1_per_GPa": 4.6, "kinetic_energy_and_motion": "As 65%, In 35%; stretches In–As"}, {"frequency_cm-1": 226, "symmetry": "A1", "allowed_in": "Raman", "gruneisen_parameter": 1.12, "slope_cm-1_per_GPa": 3.9, "kinetic_energy_and_motion": "As 66%, In 34%; stretches In–As"}, {"frequency_cm-1": 227, "symmetry": "B2", "allowed_in": "Raman and infrared", "gruneisen_parameter": 1.27, "slope_cm-1_per_GPa": 4.4, "kinetic_energy_and_motion": "As 65%, In 35%; stretches In–As"}, {"frequency_cm-1": 330, "symmetry": "E", "allowed_in": "Raman and infrared", "gruneisen_parameter": 1.66, "slope_cm-1_per_GPa": 8.4, "kinetic_energy_and_motion": "Al 73%, As 27%; stretches Al–As"}, {"frequency_cm-1": 352, "symmetry": "B2", "allowed_in": "Raman and infrared", "gruneisen_parameter": 0.95, "slope_cm-1_per_GPa": 5.1, "kinetic_energy_and_motion": "Al 86%; stretches Al–As"}], "bulk_modulus_GPa": 66, "percent_change_of_axes_for_1_percent_of_volume": {"a": 0.33, "c": 0.34}}, "structure": {"cell": {"a": 4.196, "c": 17.837}, "sites": [["In", "4e", 0, 0, 0.3374], ["Al", "2a", 0, 0, 0], ["As", "2c", 0, 0.5, 0.25], ["As", "4f", 0, 0.5, 0.5742]], "relaxed_in": "r²SCAN+rVV10", "starting_structure": "a calculated one, made by putting other elements into a structure from the Materials Project or the Crystallography Open Database and relaxing it with the learned potential PET-OMat"}, "ground_state": {"method": "r²SCAN+rVV10", "program": "dft", "energy_above_hull_meV_per_atom": 13, "magnetic_order": "none"}, "notes_on_the_results": {"notes": ["A separate calculation of its harmonic spectrum, by frozen waves, found no imaginary mode at its own wavevectors.", "The remaining notes are on the crystal's structure and ground state.", "At its size, the gap in r²SCAN+rVV10 is typically 20 to 40% too narrow, by our tests, and can be under half the real one."]}, "run_times": {"this_property": ["r²SCAN+rVV10 relaxation in a fixed cell, 5 runs (6 atoms, 243 k-points): from 13 s (1 step) to 32 s (4 steps) on 4 vCPUs (AMD EPYC), summing to 1.8 min.", "r²SCAN+rVV10 finite-difference Γ-point phonons with their ground state, 4 runs (6 atoms): from 32 s (144 k-points) to 86 s (576 k-points) on 16 vCPUs (AMD EPYC), summing to 4.5 min.", "Together these used 80 vCPU-minutes."]}}